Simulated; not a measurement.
{"formula": "MnIrSn", "space_group": "F-43m", "property": "a calculation that gave no result", "of": "relaxed structure and ground state", "method": {"name": "OFR2", "program": "VASP 6.6.1", "in_general": "The crystal is relaxed with density functional theory in VASP, a plane-wave PAW code, using OFR2, a meta-GGA functional that takes the density's Laplacian in place of the orbitals' kinetic energy, with spin. DFT starts from a learned potential's guess (PET-MAD or PET-OMat) where that lies near the starting structure, and from the starting structure too where the guess goes far. A few collinear magnetic orders are tried wherever a moment survives, and the relaxation keeps the starting symmetry unless such an order lowers it. All this is at 0 K, for perfectly ordered crystals, without zero-point energy, spin–orbit coupling, a Hubbard U or long-range dispersion forces. VASP gives the energies, forces and stresses, and our own optimiser moves the atoms and the cell, with the stress corrected for the finite cutoff. In our tests 14 of 17 magnets with up to four atoms gave a result, for 4 to 38 core-hours each, and most larger ones hadn't after three hours on 16 CPUs. Its stress missed its energy's slope by enough to move the volumes of elemental H, Mn and Fe by 4 to 5%, and its forces on Zr were noisy by up to 0.08 eV/Å. Two elements that it doesn't take here converged in it to energies that seem too low by over 0.1 eV per atom, and a compound could do the same."}, "notes": ["Its times may leave out other runs that it had begun."], "structure": {"relaxed_in": null, "starting_structure": "a calculated one from the Open Quantum Materials Database", "before_relaxation": {"space_group": "F-43m", "cell": {"a": 6.149}, "sites": [["Mn", "4a", 0, 0, 0], ["Ir", "4c", 0.25, 0.25, 0.25], ["Sn", "4b", 0.5, 0.5, 0.5]]}}, "notes_on_the_results": {"notes": ["The electrons did not reach self-consistency."]}, "run_times": {"this_calculation": ["The learned potential PET-OMat, first guess at the structure, which DFT may not use (3 atoms): 10 s on 4 vCPUs (AMD EPYC).", "VASP, OFR2 single point (3 atoms, 5×5×5 k-mesh, spin-polarised, light settings): 82 s on 4 vCPUs (AMD EPYC).", "The learned potential PET-OMat, finite-difference Hessian to precondition DFT's relaxation (3 atoms): 13 s on 4 vCPUs (AMD EPYC).", "VASP, OFR2 relaxation, with its SCF unconverged, 2 runs (3 atoms, 7×7×7 k-mesh, spin-polarised): 51 min to 2.2 h each on 4 vCPUs (AMD EPYC).", "VASP, check of an input that wasn't run, unfinished: 2 s on 4 vCPUs (AMD EPYC).", "Together these used 12 vCPU-hours."]}}